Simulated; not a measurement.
{"formula": "BaLaCuTe2Se", "space_group": "Cmcm", "property": "Seebeck coefficient against doping and temperature", "of": {"carriers": "electrons"}, "method": {"name": "Boltzmann equation at a constant relaxation time, on r²SCAN's bands with spin–orbit coupling and without rVV10", "program": "The DFT code and BoltzTraP2 26.3.1", "known_error": "In our tests on 18 doped crystals with gaps under 1 eV in r²SCAN, it missed 76 measured coefficients by 24 μV/K in the median, and nine in ten by under 100. Our checks add no k-points between the lines that a note describes, so a value can occasionally be off by several times what they show, above all where many bands cross near an edge, as in a supercell."}, "notes": ["Each mass is that of one parabolic band with as many electrons and the same conductivity or Seebeck coefficient. Those are of the electrons alone, and count the undoped crystal's own among them.", "The values without an axis are for grains of all orientations side by side.", "While one sign of carrier conducts, the coefficient depends on how the relaxation time changes with energy, and not on its length. The second set of values has scattering in proportion to the density of states, which in doped crystals missed measurements by more, nearly always falling short, and sometimes had the wrong sign.", "The highest power factor is sought among the dopings of 10¹⁷ to 10²¹ per cm³ that give the coefficient the carriers' own sign, and leave the Fermi level within 0.5 eV of the gap.", "Doping only moves the Fermi level in the static crystal's bands, which is crude at 10²¹ per cm³. Phonon drag and polarons are left out, and whether the crystal can be so doped or so heated isn't calculated.", "The remaining notes are on the crystal's structure and ground state.", "r²SCAN+rVV10 puts Cu's and Ag's filled d levels too high, so such a compound's gap is typically 0.6 to 1.1 eV too narrow, and can close.", "With spin–orbit coupling a gap in r²SCAN+rVV10 is usually too narrow, so it needn't be nearer the real one than the gap without."], "caution": "Some of these results are doubtful; see the notes after them.", "values": {"net_doping_per_cm3": [1e+18, 1e+19, 1e+20, 1e+21], "seebeck_coefficient_microvolt_per_K": {"300 K": [-422, -229, -77, null], "600 K": [-512, -316, -138, null], "900 K": [-520, -368, -182, null]}, "seebeck_coefficient_with_scattering_by_density_of_states_microvolt_per_K": {"300 K": [-377, -188, -50, null], "600 K": [-463, -268, -97, null], "900 K": [-494, -316, -133, null]}, "seebeck_coefficient_by_axis_microvolt_per_K": {"a": {"300 K": [-422, -230, -78, null], "600 K": [-513, -317, -140, null], "900 K": [-526, -371, -186, null]}, "b": {"300 K": [-423, -230, -77, null], "600 K": [-511, -315, -136, null], "900 K": [-502, -364, -177, null]}, "c": {"300 K": [-420, -227, -75, null], "600 K": [-508, -312, -134, null], "900 K": [-529, -364, -178, null]}}, "conductivity_over_relaxation_time_1e18_per_ohm_m_s": {"300 K": [0.052, 0.52, 5.0, null], "600 K": [0.051, 0.5, 4.9, null], "900 K": [0.053, 0.49, 4.7, null]}, "conductivity_over_relaxation_time_by_axis_1e18_per_ohm_m_s": {"a": {"300 K": [0.08, 0.8, 7.8, null], "600 K": [0.078, 0.78, 7.6, null], "900 K": [0.083, 0.76, 7.4, null]}, "b": {"300 K": [0.044, 0.44, 4.3, null], "600 K": [0.043, 0.42, 4.1, null], "900 K": [0.045, 0.41, 3.9, null]}, "c": {"300 K": [0.033, 0.32, 3.0, null], "600 K": [0.031, 0.31, 2.9, null], "900 K": [0.032, 0.29, 2.8, null]}}, "undoped_seebeck_coefficient_microvolt_per_K": {"600 K": -194, "900 K": -188}, "undoped_seebeck_coefficient_with_scattering_by_density_of_states_microvolt_per_K": {"600 K": -482, "900 K": -414}, "undoped_seebeck_coefficient_by_axis_microvolt_per_K": {"a": {"600 K": -212, "900 K": -215}, "b": {"600 K": -63, "900 K": -77}, "c": {"600 K": -367, "900 K": -308}}, "undoped_conductivity_over_relaxation_time_1e18_per_ohm_m_s": {"600 K": 0.00049, "900 K": 0.018}, "undoped_conductivity_over_relaxation_time_by_axis_1e18_per_ohm_m_s": {"a": {"600 K": 0.00075, "900 K": 0.028}, "b": {"600 K": 0.00046, "900 K": 0.017}, "c": {"600 K": 0.00026, "900 K": 0.0098}}, "undoped_carriers_of_each_sign_per_cm3": {"600 K": 6000000000000000.0, "900 K": 2.5e+17}, "fermi_level_above_the_conduction_band_bottom_eV": {"300 K": [-0.06, 0.01, 0.13, null], "600 K": [-0.18, -0.05, 0.11, null], "900 K": [-0.31, -0.13, 0.08, null]}, "conductivity_mass_in_electron_masses": {"300 K": [0.54, 0.54, 0.56, null], "600 K": [0.56, 0.56, 0.58, null], "900 K": [0.58, 0.58, 0.6, null]}, "seebeck_mass_in_electron_masses": {"300 K": [0.57, 0.57, 0.58, null], "600 K": [0.58, 0.58, 0.58, null], "900 K": [0.58, 0.58, 0.59, null]}, "highest_power_factor_over_relaxation_time_1e10_W_per_m_K2_s": {"300 K": 3.4, "600 K": 9.3, "900 K": 16}, "doping_at_that_power_factor_per_cm3": {"300 K": 4e+19, "600 K": 1e+20, "900 K": 2e+20}, "seebeck_coefficient_at_that_power_factor_microvolt_per_K": {"300 K": -131, "600 K": -135, "900 K": -137}, "gap_of_these_bands_eV": 0.92}, "structure": {"cell": {"a": 4.448, "b": 14.692, "c": 11.268}, "sites": [["Ba", "4c", 0, 0.272, 0.25], ["La", "4a", 0, 0, 0], ["Cu", "4c", 0, 0.5324, 0.25], ["Te", "8f", 0, 0.3542, 0.5698], ["Se", "4c", 0, 0.9379, 0.25]], "relaxed_in": "r²SCAN+rVV10", "starting_structure": "a calculated one from the Open Quantum Materials Database"}, "ground_state": {"method": "r²SCAN+rVV10", "program": "dft", "energy_above_hull_meV_per_atom": 7, "magnetic_order": "none"}, "notes_on_the_results": {"notes": ["The undoped crystal's own electrons and holes change the coefficient by 10 μV/K or more up to 10¹⁸ per cm³ at 900 K, and the second set's often at heavier doping and lower temperature too. Those values hang on the gap, and on giving electrons and holes the same relaxation time. r²SCAN usually makes a gap too narrow. HSE06 gives these bands a gap of 1.22 eV.", "The bands have a gap of 0.92 eV, against a gap of 1.05 eV without spin–orbit coupling. r²SCAN puts empty f bands too low and filled ones too high, so these results would be unreliable if the narrow f bands of La lay near a band edge, which this calculation doesn't tell.", "Within 0.3 eV of their bottom, the conduction bands have minima at the zone-boundary point k = (0, 1, 0) (one valley). Here k is in the reciprocal axes of the conventional cell. Valleys with a barrier of under 15 meV between them count as one. Where two bands cross, the interpolation can make the crossing look like a valley.", "The sums count the calculated bands' states within 1.2 eV of the band edges, with BoltzTraP2's limit on the Fermi function's argument (fd._FD_XMAX) set to 60. For the second set, our script finds the mean squared velocity at each energy in bins of 0.005 meV, on up to eight randomly shifted k-meshes.", "BoltzTraP2 interpolated the bands from 288 k-points that symmetry leaves distinct, and misses further points near the edges by about 1 meV. The crystal's lattice planes lie up to 11.3 Å apart, so each k-point near a band edge was put on a line of 12 across the zone, at right angles to those planes. As a check, the sums were repeated with lines of half as many, and with a Fourier series that is smoother from one line to the next, each time with other random shifts. That changes the given tables of Seebeck coefficients and conductivities by 4% or less, with a coefficient's size taken as at least 86 μV/K and at most 500.", "The undoped values hang on the gap, and the coefficient above all on the assumption that electrons and holes have the same relaxation time. At 600 K they hold only for a perfect crystal, since a real one's defects can outnumber so few carriers. At 300 K so few carriers cross the gap that they aren't given.", "A null Seebeck coefficient at one doping is where the Fermi level would lie over 0.5 eV beyond the gap, which wasn't calculated."]}, "run_times": {"this_property": ["r²SCAN single point, 2 runs (12 atoms): 14 s (24 k-points) and 28 s (120 k-points) on 4 vCPUs (AMD EPYC).", "r²SCAN single point with band energies (12 atoms, 24 k-points, bands at 62 k-points): 13 s on 16 vCPUs (AMD EPYC).", "r²SCAN single point with band energies, 2 runs (12 atoms, 24 k-points): 17 s (bands at 7 k-points) and 23 s (bands at 23 k-points) on 4 vCPUs (AMD EPYC).", "r²SCAN+SOC single point with band energies, 3 runs (12 atoms, 24 k-points): from 26 s (bands at 28 k-points) to 55 s (bands at 83 k-points) on 16 vCPUs (AMD EPYC), summing to 1.9 min.", "r²SCAN+SOC single point with band energies (12 atoms, 24 k-points, bands at 167 k-points): 2.1 min on 16 vCPUs (Intel Xeon).", "BoltzTraP2, band interpolation and Boltzmann transport, 3 runs (12 atoms, 12 bands): from 10 s to 13 s (both of those: 288 irreducible k-points) on 4 vCPUs (Intel Xeon), summing to 33 s.", "BoltzTraP2, band interpolation and search for valleys (12 atoms, 12 bands, 127 irreducible k-points): 2 s on 4 vCPUs (Intel Xeon).", "Together these used 75 vCPU-minutes."]}}